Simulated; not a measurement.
{"formula": "LaAlTe2", "space_group": "Pm", "property": "large polarons", "method": {"name": "r²SCAN+rVV10, by Fröhlich's model and Feynman's solution of it, from the band masses, the Born charges and the vibrations at Γ, with the response to a field in r²SCAN", "program": "dft", "known_error": "In our tests on six simple semiconductors and halides, the electrons' coupling lay within 20% of the value that follows from measurements in five (listed by Devreese, arXiv:cond-mat/0004497) and was half of it in CuCl (whose measured phonon we took from memory), and holes, edges of d or f bands and compounds of Pb, Bi or Po weren't tested."}, "notes": ["Spin–orbit coupling is left out. Where an edge is made of the levels of Te, other than s levels, it can change that carrier's mass severalfold, and the other values change with the mass.", "Masses are in electron masses, at the polar phonons' energy from each band edge, and α is the Fröhlich coupling. The model leaves out short-range forces, which can trap a carrier whatever its α.", "Here k is in the reciprocal vectors of the cell that is given.", "The remaining notes are on the crystal's structure and ground state.", "Without spin–orbit coupling, a narrow gap in r²SCAN+rVV10 of a compound of Sb, Te, Hg or Tl can be too wide as well as too narrow."], "caution": "Some of these results are doubtful; see the notes after them.", "values": {"electron_frohlich_coupling": 0.338, "electron_polaron_binding_meV": 7.1, "electron_polaron_mass_m_e": 0.46, "hole_frohlich_coupling": 0.232, "hole_polaron_binding_meV": 4.9, "hole_polaron_mass_m_e": 0.18, "mean_longitudinal_polar_phonon_meV": 21}, "structure": {"cell": {"a": 4.488, "b": 4.405, "c": 6.33, "beta": 110.51}, "sites": [["La", "1a", 0, 0, 0], ["Al", "1b", 0.3173, 0.5, 0.399], ["Te", "1a", 0.7184, 0, 0.4174], ["Te", "1b", 0.4232, 0.5, 0.8425]], "relaxed_in": "r²SCAN+rVV10", "starting_structure": "a calculated one from the Alexandria database"}, "ground_state": {"method": "r²SCAN+rVV10", "program": "dft", "energy_above_hull_meV_per_atom": 54, "magnetic_order": "none"}, "notes_on_the_results": {"notes": ["ε∞ is 15.81 and ε₀ is 22.7, and 1/ε∞ − 1/ε₀, as a mean over directions, is 0.0191. The longitudinal polar modes that screen most lie between 16 and 27 meV.", "Electrons, at a point near k = (0.01, 0, −0.4): the conductivity mass is 0.43, and α uses ⟨√m⟩² = 0.47. Summed over the polar modes, α is 0.34, and with a mean phonon of 21 meV the length √(ħ/2mω) is 19.8 Å. The polaron is bound by 7.1 meV, and its mass is 0.46. By direction and band, the masses run from about 0.27 to 0.87 or more, so one mass stands for them only roughly. Another valley at a point near k = (0, 0.5, 0.25), 0.13 eV further from the gap, is left out.", "Holes, at a point near k = (0.47, 0, −0.31): the conductivity mass is 0.18, and α uses ⟨√m⟩² = 0.22. Summed over the polar modes, α is 0.23, and with a mean phonon of 21 meV the length √(ħ/2mω) is 28.7 Å. The polaron is bound by 4.9 meV, and its mass is 0.18. With the band's anisotropy, the coupling is taken to add to the polaron's mass as α = 0.29 would in a round band. By direction and band, the masses run from about 0.082 to 0.70 or more, so one mass stands for them only roughly.", "With so narrow a calculated gap, ε∞ and a light band's mass can be far off, and the polarons' values with them."]}, "run_times": {"this_property": ["r²SCAN+rVV10 finite-difference Γ-point phonons with their ground state (4 atoms, 350 k-points): 77 s on 16 vCPUs (Intel Xeon).", "r²SCAN DFPT permittivity and Born charges with their ground state (4 atoms, 350 k-points, further k-points of its own for the field's response): 36 s on 16 vCPUs (AMD EPYC).", "r²SCAN+rVV10 single point with band energies, 7 runs (4 atoms, 200 k-points): from 11 s (bands at 1 k-point) to 26 s (bands at 197 k-points) on 4 vCPUs (Intel Xeon), summing to 1.9 min.", "Together these used 38 vCPU-minutes."]}}